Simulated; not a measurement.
{"formula": "Ca6HfO8", "space_group": "Fm-3m", "property": "Bader charges", "method": {"name": "r²SCAN, with Bader's analysis of the density", "program": "our DFT code", "known_error": "In our tests on over 100 crystals, our DFT code's and VASP's mean charges of an element differed by 0.01 e in the median, and by about 0.3 e at most, in perchlorates, where our DFT code's match a calculation with all the electrons."}, "notes": ["A Bader charge is not an oxidation state: in a salt it's usually smaller, and in an alloy it also counts how the atoms share the space.", "Our own script averages the atoms' charges, and gives any maximum of the density on a bond between two like atoms of a non-metal or metalloid to those atoms.", "The values leave out spin–orbit coupling.", "The remaining notes are on the crystal's structure and ground state.", "The gap in r²SCAN is typically 20 to 30% too narrow, by our tests."], "structure": {"cell": {"a": 9.529}, "sites": [["Ca", "24d", 0, 0.25, 0.25], ["Hf", "4a", 0, 0, 0], ["O", "8c", 0.25, 0.25, 0.25], ["O", "24e", 0.2202, 0, 0]], "relaxed_in": "r²SCAN", "starting_structure": "a calculated one from the Materials Project"}, "values": {"mean_charges_e": {"Ca": 1.55, "Hf": 2.6, "O": -1.48}, "mean_basin_volumes_Å3": {"Ca": 11.9, "Hf": 9.8, "O": 16.7}}, "ground_state": {"method": "r²SCAN", "program": "our DFT code", "energy_above_hull_meV_per_atom": 12, "magnetic_order": "none"}, "run_times": {"this_property": ["Our DFT code, r²SCAN single point with Bader charges (15 atoms, 6×6×6 k-mesh): 11 s on 4 vCPUs (AMD EPYC)."]}}